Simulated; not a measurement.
{"formula": "HfMn10Si2", "space_group": "Cmcm", "property": "magnetic ground state among collinear orders", "method": {"name": "r²SCAN", "program": "dft", "known_error": "On metals of V to Ni other than oxides and halides in our tests, it told rightly whether a magnet has a net moment or is an antiferromagnet in 82 of 96, made strong magnets' net moments 14% too large on average, and gave moments to 13 of 22 that have no magnetic order. Its competing phases and elements may have used any of our builds. Put on one zero, their energies agreed within 0.13 meV per atom in nine of ten, but about one magnetic run in fifty ended in another state."}, "notes": ["The moments are spins alone, and a site's is that within a sphere whose radius is about 0.4 of its atom's shortest bond.", "A label such as Mn1 counts that element's sites, in the structure's order.", "The values with spin–orbit coupling rest on a further run, with no atom moved and the spins started along c. All the others leave it out.", "The polarisation is averaged over about 0.1 eV.", "Moments that are too large can reverse the polarisation's sign, as they do in iron.", "In our tests r²SCAN made most magnetic metals' net moments too large, a few by over half. A weak moment can be several times too large, and even a large one may not be real.", "r²SCAN's large moments on Mn made several metals' volumes over 5% too large in our tests."], "caution": "Some of these results are doubtful; see the notes after them.", "values": {"magnetic_order": "ferrimagnetic", "kind_of_order_is_decided_in_this_method": false, "net_moment_μB_per_formula_unit": 4.19, "magnetisation_T": 0.27, "site_moments_μB": {"Hf": -0.36, "Mn1": -3.27, "Mn2": 3.14, "Mn3": -3.33, "Mn4": 3.32, "Mn5": 2.66}, "spin_polarisation_at_fermi_level_percent": 19, "with_spin_orbit": {"sizes_of_spin_moments_μB": {"Hf": 0.36, "Mn": {"from": 2.66, "to": 3.33}}, "net_spin_moment_μB_per_formula_unit": 4.2}, "without_it_on_the_same_k_points": {"sizes_of_spin_moments_μB": {"Hf": 0.36, "Mn": {"from": 2.66, "to": 3.33}}, "net_spin_moment_μB_per_formula_unit": 4.19}, "list_of_orders": [{"order": "the ground state's order (spins opposed in none of the Mn4–Mn4 pairs at 2.46 Å, all of the Mn1–Mn5 pairs at 2.48 Å, all of the Mn3–Mn5 pairs at 2.54 Å and none of the Mn3–Mn3 pairs at 2.59 Å)", "energy_meV_per_magnetic_atom": -213}, {"order": "spins opposed in all of the Mn4–Mn4 pairs at 2.46 Å, half of the Mn1–Mn5 pairs at 2.48 Å, all of the Mn3–Mn5 pairs at 2.54 Å and none of the Mn3–Mn3 pairs at 2.59 Å", "energy_meV_per_magnetic_atom": -206}, {"order": "spins opposed in all of the Mn4–Mn4 pairs at 2.46 Å, half of the Mn1–Mn5 pairs at 2.48 Å, all of the Mn3–Mn5 pairs at 2.54 Å and all of the Mn3–Mn3 pairs at 2.59 Å", "energy_meV_per_magnetic_atom": -197}, {"order": "parallel spins on Mn1, Mn2, Mn3, Mn4 and Mn5 with Hf opposed", "energy_meV_per_magnetic_atom": 0}]}, "structure": {"cell": {"a": 8.638, "b": 9.88, "c": 8.424}, "sites": [["Hf", "4c", 0, 0.1212, 0.25], ["Mn", "8e", 0.22, 0, 0], ["Mn", "8f", 0, 0.1552, 0.5982], ["Mn", "8f", 0, 0.3854, 0.0771], ["Mn", "8g", 0.1523, 0.6238, 0.25], ["Mn", "8g", 0.2658, 0.867, 0.25], ["Si", "8d", 0.25, 0.25, 0]], "relaxed_in": "r²SCAN", "starting_structure": "a calculated one from the Alexandria database"}, "ground_state": {"method": "r²SCAN", "program": "dft", "energy_above_hull_meV_per_atom": 86}, "notes_on_the_results": {"notes": ["By their coarse meshes of k-points, the list's energies can be several meV off.", "The magnetic order is undecided, since the lowest states are too close to rank with confidence. One of them has a net moment of 1.5 μB per formula unit, and the values are for another. Spins are opposed in all of the Mn3–Mn5 pairs at 2.50 Å and in all of the Mn1–Mn5 pairs at 2.51 Å.", "This is the lowest state found from 91 collinear starts. The list's distances and energies, per Mn, are from rougher runs with fewer k-points, on one structure close to the final one. With the two compared states relaxed and with the full k-points, this state lies 27 meV per Mn below the state that parallel spins led to. Some spins of a parallel start turned over by themselves, so there is no relaxed parallel state to compare with. The list leaves out further states, from −186 up."]}}